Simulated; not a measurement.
{"formula": "Sc2HfTaC4", "space_group": "P2/m", "property": "electric field gradients and quadrupole couplings", "method": {"name": "r²SCAN", "program": "dft", "known_error": "In our tests on 74 crystals, 83 quadrupole couplings of various elements lay typically 10% from the measured ones, and within 25% four times in five, though small ones can be far off."}, "notes": ["The gradients are for atoms at rest. Vzz is the tensor's principal value of largest size. A coupling is the size of eQVzz/h, for the isotope's tabulated quadrupole moment Q (Stone, IAEA, INDC(NDS)-0833, 2021). A site's number counts its element's sites in the structure's order.", "Spin–orbit coupling is left out, which can move the gradients at and beside Hf and Ta. In our tests it moved some heavy elements' by next to nothing, and Bi's in Bi₂Se₃ by over half."], "caution": "Some of these results are doubtful; see the notes after them.", "structure": {"cell": {"a": 5.618, "b": 3.242, "c": 5.645, "beta": 109.3}, "sites": [["Sc", "1a", 0, 0, 0], ["Sc", "1e", 0.5, 0.5, 0], ["Hf", "1f", 0, 0.5, 0.5], ["Ta", "1g", 0.5, 0, 0.5], ["C", "2m", 0.2533, 0, 0.7382], ["C", "2n", 0.2607, 0.5, 0.2638]], "relaxed_in": "r²SCAN", "starting_structure": "a calculated one from the Alexandria database"}, "values": {"sites": {"Sc1": {"Vzz_1e21_V_per_m2": 0.32, "asymmetry": 0.63, "Vzz_axis": "at 44° to its shortest bond (to C)", "isotope": "45Sc", "quadrupole_coupling_size_MHz": 1.7, "highest_NQR_line_MHz": 0.349}, "Sc2": {"Vzz_1e21_V_per_m2": -0.37, "asymmetry": 0.56, "Vzz_axis": "at 55° to its shortest bond (to C)", "isotope": "45Sc", "quadrupole_coupling_size_MHz": 1.99, "highest_NQR_line_MHz": 0.413}, "Hf": {"Vzz_1e21_V_per_m2": 2.74, "asymmetry": 0.27, "isotope": "177Hf", "quadrupole_coupling_size_MHz": 223, "highest_NQR_line_MHz": 47.5}, "Ta": {"Vzz_1e21_V_per_m2": 5.23, "asymmetry": 0.88, "isotope": "181Ta", "quadrupole_coupling_size_MHz": 401, "highest_NQR_line_MHz": 78.7}, "C1": {"Vzz_1e21_V_per_m2": 0.17, "asymmetry": 0.87}, "C2": {"Vzz_1e21_V_per_m2": -0.14, "asymmetry": 0.11}}}, "ground_state": {"method": "r²SCAN", "program": "dft", "energy_above_hull_meV_per_atom": 50, "magnetic_order": "none"}, "notes_on_the_results": {"notes": ["At Sc1, a coarser mesh of k-points changes the gradient by 9%.", "At Hf, Ta, C1 and C2, a coarser mesh of k-points may change the gradient by up to a quarter, or by 0.04 × 10²¹ V/m² where it is small.", "Where the asymmetry is near 1, Vzz's sign and axis say little."]}, "run_times": {"this_property": ["r²SCAN single point with electric field gradients, 2 runs (8 atoms): 13 s (1,936 k-points) and 26 s (3,888 k-points) on 16 vCPUs (AMD EPYC)."]}}